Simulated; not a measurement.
{"formula": "SrZr0.25Sn0.75O3", "space_group": "Pnma", "property": "random alloy", "of": {"alloy": "SrZr1-xSnxO3", "x": 0.75}, "method": {"name": "r²SCAN on a special quasirandom cell of 120 atoms, at 0 K and without the entropy of mixing; the gap is HSE06's without spin–orbit coupling, self-consistent on one k-point, plus what a dense mesh adds in the end members, and with degenerate band edges averaged", "program": "The DFT code, and icet 4.0 for the arrangement", "known_error": "In our tests on crystals other than halides to which it gave 4 to 6 eV, HSE06 missed 14 measured band gaps by 0.4 eV on average, nearly always too narrow, and 28 edges of absorption by as much, either way."}, "notes": ["In our tests two codes' mixing energies differed by up to 1.3 meV per atom, which here would be 0.03 eV in the interaction parameter.", "The distances are means over each shared site's 6 nearest atoms.", "Coordinates of k are in the reciprocal axes of the conventional cell."], "values": {"band_gap_eV": 4.24, "band_gap_with_spin_orbit_eV": 4.24, "gap_type": "indirect", "valence_top_at": "zone-boundary point k = (0.5, 0, 0.5)", "conduction_bottom_at": "Γ", "least_direct_gap_eV": 4.3, "bowing_at_this_x_eV": null, "end_members_gaps_in_this_structure_eV": {"SrZrO3": 5.31, "SrSnO3": 3.53}, "mixing_energy_meV_per_atom": -6.0, "interaction_parameter_eV_per_shared_site": -0.16, "formation_energy_eV_per_atom": -2.765, "density_g_per_cm3": 6.13, "volume_Å3_per_atom": 13.42, "volume_above_vegards_law_percent": 0.0, "mean_nearest_neighbour_distances_Å": {"Zr–O": 2.09, "Sn–O": 2.06}}, "structure": {"cell": {"a": 5.757, "b": 8.117, "c": 5.742}, "sites": [["Sr", "4c", 0.0264, 0.25, 0.4941], [{"Zr": 0.25, "Sn": 0.75}, "4a", 0, 0, 0], ["O", "4c", 0.486, 0.25, 0.5683], ["O", "8d", 0.2187, 0.5359, 0.7184]], "relaxed_in": "r²SCAN", "starting_structure": "one between the relaxed SrZrO3 and SrSnO3, both begun in the structure of SrZrO3, which is a measured one from the Crystallography Open Database"}, "ground_state": {"method": "r²SCAN", "program": "dft", "energy_above_hull_meV_per_atom": 2}, "notes_on_the_results": {"notes": ["The gap lies 0.3 eV above the line between the end members', and may be too wide by about as much, since so small a cell lacks the larger clusters that would narrow it. The rise could instead come from a band edge that is a different state in each end member.", "The bowing has no value, since the gap is in doubt. Taken as they stand, the gaps would give −1.42 eV.", "Among measured and predicted phases the hull is of SrSnO3 (Pnma) and Sr2ZrSnO6 (P2_1/c), and lies 8 meV per atom below the end members in this structure, from which the mixing energy is taken.", "The structure is the supercell's average, in SrZrO3's symmetry, and the atoms lie up to 0.05 Å from its sites. A learned potential took the relaxation's first steps, and DFT finished it.", "The formation energy is relative to fcc Sr (ferromagnetic in r²SCAN, unlike the real metal; the moments lower that metal by about 8 meV per Sr atom), grey Sn, ω-Zr (lower in r²SCAN than its usual form) and O₂ molecules."]}, "run_times": {"this_property": ["r²SCAN single point, 2 runs (20 atoms): 14 s (150 k-points) and 18 s (36 k-points, spin-polarised) on 4 vCPUs.", "r²SCAN relaxation (20 atoms, 36 k-points, 4 steps): 3 s on one H100 GPU.", "r²SCAN single point with band energies, 6 runs: from 15 s (20 atoms, 36 k-points, bands at 7 k-points) to 71 s (120 atoms, 1 k-point, bands at 4 k-points) on 4 vCPUs, summing to 2.7 min.", "The learned potential PET-MAD, first guess at the structure, which DFT may not use (20 atoms): 13 s on 4 vCPUs (AMD EPYC).", "r²SCAN single point, 4 runs (20 atoms): from 21 s (48 k-points) to 30 s (150 k-points) on 4 vCPUs (Intel Xeon), summing to 96 s.", "r²SCAN relaxation (20 atoms, 36 k-points, 4 steps): 20 s on 4 vCPUs (Intel Xeon).", "r²SCAN relaxation (120 atoms, 2×2×2 k-mesh, 4 steps): 2.6 min on 16 vCPUs (Intel Xeon).", "r²SCAN single point with band energies (20 atoms, 36 k-points, bands at 72 k-points): 12 s on 16 vCPUs (Intel Xeon).", "r²SCAN single point with band energies (20 atoms, 36 k-points, bands at 18 k-points): 19 s on 4 vCPUs (Intel Xeon).", "The learned potential PET-MAD, relaxations of the shaken end members, with the choice of their supercell (120 atoms): 60 s on 4 vCPUs (AMD EPYC).", "HSE06 single point with band energies, 4 runs (20 atoms, bands at 3 k-points): from 21 s (24 k-points) to 1.7 min (32 k-points) on 16 vCPUs (Intel Xeon), summing to 4.1 min.", "icet and the learned potential PET-MAD, search for a special quasirandom structure, and its relaxation to start DFT from (120 atoms): 57 s on 4 vCPUs (AMD EPYC).", "r²SCAN+SOC single point with band energies, 2 runs (20 atoms, 6 k-points, bands at 3 k-points): 48 to 52 s each on 4 vCPUs (Intel Xeon).", "HSE06 single point with unfolded bands, 2 runs (120 atoms, 1 k-point): 36 min (bands at 2 k-points) and 36 min (bands at 1 k-point) on 16 vCPUs (Intel Xeon).", "Together these used 22 vCPU-hours and 3 s of an H100.", "Its runs, timed or not, include those on its pure end members."]}}